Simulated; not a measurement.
{"formula": "Ce(SH)2Br", "space_group": "P2_1/m", "property": "electric field gradients and quadrupole couplings", "method": {"name": "r²SCAN", "program": "dft", "known_error": "In our tests on 74 crystals, none a known magnet or with a U, 83 quadrupole couplings lay typically 10% from the measured ones, but small ones can be far off, and in four salts with nearly degenerate d orbitals Fe's Mössbauer splittings were mostly 1.6 to 3 times too large."}, "notes": ["The gradients are for atoms at rest. Vzz is the tensor's principal value of largest size. A coupling is the size of eQVzz/h, for the isotope's tabulated quadrupole moment Q (Stone, IAEA, INDC(NDS)-0833, 2021). A site's number counts its element's sites in the structure's order.", "Spin–orbit coupling is left out, which can move the gradients at and beside Ce. In our tests it moved some heavy elements' by next to nothing, and Bi's in Bi₂Se₃ by over half.", "The gradients are those of the magnetic state, whose order, uneven filling of the orbitals or slight distortion can give a site a gradient or an asymmetry that the structure's symmetry forbids. Where it makes a site's atoms differ, the largest is given. An NQR line leaves out the hyperfine field of that order, which would split it.", "Our tests had no ²H.", "The remaining notes are on the crystal's structure and ground state.", "r²SCAN leaves the 4f electron of trivalent Ce at the Fermi level, which can make an insulator a metal. A partly filled 4f shell has several states in r²SCAN, and a calculation can end in one that is up to 0.1 eV per atom above the lowest.", "r²SCAN can choose the wrong magnetic order, or give one to a crystal that really has none."], "caution": "Some of these results are doubtful; see the notes after them.", "values": {"sites": {"Ce": {"Vzz_1e21_V_per_m2": null}, "H1": {"Vzz_1e21_V_per_m2": 2.23, "asymmetry": 0.01, "isotope": "2H", "quadrupole_coupling_size_MHz": 0.154, "highest_NQR_line_MHz": 0.116}, "H2": {"Vzz_1e21_V_per_m2": 2.24, "asymmetry": 0.01, "isotope": "2H", "quadrupole_coupling_size_MHz": 0.155, "highest_NQR_line_MHz": 0.117}, "S1": {"Vzz_1e21_V_per_m2": 16.1, "asymmetry": 0.08, "isotope": "33S", "quadrupole_coupling_size_MHz": 27.1, "highest_NQR_line_MHz": 13.6}, "S2": {"Vzz_1e21_V_per_m2": 15.9, "asymmetry": 0.11, "isotope": "33S", "quadrupole_coupling_size_MHz": 26.7, "highest_NQR_line_MHz": 13.4}, "Br": {"Vzz_1e21_V_per_m2": -6.85, "asymmetry": 0.82, "Vzz_axis": "at 71° to the line to its nearest atom, an H", "isotope": "79Br", "quadrupole_coupling_size_MHz": 51.1, "highest_NQR_line_MHz": 28.3}}}, "structure": {"cell": {"a": 7.771, "b": 4.452, "c": 7.951, "beta": 118.32}, "sites": [["Ce", "2e", 0.1676, 0.25, 0.3329], ["H", "2e", 0.2601, 0.25, 0.8439], ["H", "2e", 0.6201, 0.25, 0.2582], ["S", "2e", 0.0956, 0.25, 0.6757], ["S", "2e", 0.5931, 0.25, 0.4127], ["Br", "2e", 0.7877, 0.25, 0.9222]], "relaxed_in": "r²SCAN", "starting_structure": "a calculated one, made by putting other elements into a structure from the Materials Project or the Crystallography Open Database and relaxing it with the learned potential PET-OMat"}, "ground_state": {"method": "r²SCAN", "program": "dft", "energy_above_hull_meV_per_atom": 0, "magnetic_order": "antiferromagnetic", "kind_of_order_is_decided_in_this_method": false}, "notes_on_the_results": {"notes": ["In 10²¹ V/m², Vzz comes out as +3.02 (asymmetry 0.67) at Ce. That isn't given as a value, since the f shell may be partly filled, and this calculation can't be relied on for which of its orbitals are filled.", "By Löwdin's projections, Br's p orbital along the axis of Vzz holds 1.86 electrons, and the two across it 1.79 each on average. These counts move charge from anions to cations, so they compare only between sites with like neighbours, and to about 0.03 electron. In our tests an imbalance of under 0.2 electron followed the gradient poorly.", "Where the asymmetry is near 1, Vzz's sign and axis say little.", "The remaining notes are on the crystal's structure and ground state.", "The magnetic order is undecided, since the states that were compared may fill their orbitals differently.", "In its magnetic order, a distortion shifts atoms by up to 0.01 Å, which is averaged out in the structure that is given.", "Beside the open 4f shell of trivalent Ce, the gap in r²SCAN usually opens at the 4f levels, and one of this size was typically a third of HSE06's in our tests."]}, "run_times": {"this_property": ["r²SCAN single point with electric field gradients (24 atoms, 90 k-points, spin-polarised): 2.5 min on 16 vCPUs (Intel Xeon).", "r²SCAN single point (24 atoms, 90 k-points, spin-polarised): 4.3 min on 16 vCPUs (Intel Xeon).", "Together these used 1.8 vCPU-hours."]}}